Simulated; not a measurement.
{"formula": "CuCoPtS4", "space_group": "Imma", "property": "relaxed structure and formation energy", "method": {"name": "r²SCAN", "program": "dft", "known_error": "On compounds other than oxides and halides in our tests, it missed measured formation enthalpies by 0.06 eV per atom and volumes by 1.6% on average. Its competing phases and elements may have used any of our builds. Put on one zero, their energies agreed within 0.13 meV per atom in nine of ten, but about one magnetic run in fifty ended in another state."}, "notes": ["A learned potential took the relaxation's first steps, and DFT finished it. No distortion of lower symmetry was looked for, except any that an order of spins or orbitals brings, so the crystal may be unstable against one.", "The values with spin–orbit coupling rest on a further run, with no atom moved. All the others leave it out.", "The hull is built from a list of measured and predicted phases of these elements, in the same method. Most of those were relaxed by a learned potential and then loosely by DFT, which in a few left the potential's cell as it was.", "In our tests the cohesive energies of 22 transition metals missed by 0.4 eV per atom on average, and a compound carries its elements' errors in proportion.", "A label such as S1 counts that element's sites, in the structure's order.", "Our list of phases has no other structure of this formula, so none was compared.", "r²SCAN puts Cu's and Ag's filled d levels too high, so such a compound's gap is typically 0.6 to 1.1 eV too narrow, and can close."], "caution": "Some of these results are doubtful; see the notes after them.", "structure": {"cell": {"a": 6.775, "b": 6.952, "c": 9.717}, "sites": [["Cu", "4e", 0, 0.25, 0.6305], ["Co", "4c", 0.25, 0.25, 0.25], ["Pt", "4a", 0, 0, 0], ["S", "8h", 0, 0.0297, 0.2445], ["S", "8i", 0.2369, 0.25, 0.0171]], "relaxed_in": "r²SCAN", "before_relaxation": {"source": "a calculated one from the Alexandria database", "space_group": "Imma", "cell": {"a": 6.817, "b": 6.999, "c": 9.787}, "sites": [["Cu", "4e", 0, 0.25, 0.6307], ["Co", "4c", 0.25, 0.25, 0.25], ["Pt", "4a", 0, 0, 0], ["S", "8h", 0, 0.0321, 0.2442], ["S", "8i", 0.2365, 0.25, 0.0188]]}}, "values": {"formation_energy_eV_per_atom": -0.515, "energy_above_hull_meV_per_atom": 0, "cohesive_energy_eV_per_atom": 4.25, "band_gap_eV": 0.63, "gap_is_direct": false, "least_direct_gap_eV": 1.02, "density_g_per_cm3": 6.47, "volume_Å3_per_atom": 16.35, "magnetic_order": "none", "formation_energy_with_spin_orbit_eV_per_atom": -0.517, "band_gap_with_spin_orbit_eV": 0.67, "least_direct_gap_with_spin_orbit_eV": 1.03, "dimensions_of_bonding": 3, "is_polar": false, "nearest_neighbours_Å": {"Co–S": 2.26, "Cu–S": 2.29, "Pt–S": 2.37}, "neighbours": {"Cu": "4 S at 2.29 Å [CuS₄ tetrahedron, angles 102 to 116°]", "Co": "6 S (2 at 2.26 and 4 at 2.28 Å) [CoS₆ octahedron, angles 84 to 96°]", "Pt": "6 S (4 at 2.37 and 2 at 2.39 Å) [PtS₆ octahedron, angles 82 to 98°]", "S1": "2 Co at 2.28 Å, 1 Cu at 2.29 Å and 1 Pt at 2.39 Å", "S2": "1 Co at 2.26 Å, 1 Cu at 2.29 Å and 2 Pt at 2.37 Å"}, "shortest_distances_of_other_pairs_Å": {"Co–Co": 3.39, "Co–Pt": 3.43, "Pt–Pt": 3.48, "Cu–Pt": 3.99}, "lowest_mixture_of_other_formulas": [{"formula": "CuCo2S4", "space_group": "Fd-3m", "share_of_atoms": 0.5, "formation_energy_eV_per_atom": -0.516, "structure_is_from": "the Materials Project"}, {"formula": "CuPt2S4", "space_group": "P2/m", "share_of_atoms": 0.5, "formation_energy_eV_per_atom": -0.44, "structure_is_from": "the Materials Project"}], "energy_above_that_mixture_meV_per_atom": -37}, "notes_on_the_results": {"notes": ["With a gap as narrow as this crystal's, r²SCAN can put the wrong valley lowest, as it does in Ge.", "Through its 4 S, Cu shares corners with 6 Co and 6 Pt. Through its 6 S, Co shares edges with 2 Co and 4 Pt, and corners with 6 Cu. Through its 6 S, Pt shares edges with 4 Co and 2 Pt, and corners with 6 Cu.", "The formation energy is relative to fcc Cu, ferromagnetic fcc Co (lower in r²SCAN than its usual form), fcc Pt and orthorhombic S₈.", "The relaxed crystal is itself among the listed phases, one from Alexandria.", "No lower state came from starting with parallel or opposed spins.", "The band gap is indirect, from Γ to a point near k = (0.52, 0.44, 0). The least direct gap lies at a point near k = (0, 0, 0.81). Here k is in the reciprocal axes of the conventional cell."]}, "run_times": {"relaxation_and_ground_state": ["The learned potential PET-OMat, first guess at the structure, which DFT may not use (14 atoms): 12 s on 4 vCPUs (AMD EPYC).", "r²SCAN single point, 8 runs (14 atoms): from 9 s (72 k-points, light settings) to 29 s (5×5×5 k-mesh, spin-polarised, light settings) on 4 vCPUs (AMD EPYC), summing to 2.4 min.", "r²SCAN single point, 4 runs (spin-polarised, light settings): from 14 s (14 atoms, 5×5×5 k-mesh) to 48 s (28 atoms, 64 k-points) on 16 vCPUs (AMD EPYC), summing to 1.7 min.", "r²SCAN relaxation, 3 runs: from 8 s (14 atoms, 75 k-points, 6 steps) to 58 s (28 atoms, 81 k-points, spin-polarised, 7 steps) on 16 vCPUs (AMD EPYC), summing to 2.0 min.", "r²SCAN single point with band energies (14 atoms, 5×5×5 k-mesh, bands at 95 k-points): 10 s on 16 vCPUs (AMD EPYC).", "r²SCAN single point with band energies, 2 runs (14 atoms, 5×5×5 k-mesh): 14 s (bands at 10 k-points) and 16 s (bands at 32 k-points) on 4 vCPUs (AMD EPYC).", "r²SCAN+SOC single point with band energies (14 atoms, 72 k-points, bands at 12 k-points): 16 s on 16 vCPUs (AMD EPYC).", "Together these used 80 vCPU-minutes."]}}